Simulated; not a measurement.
{"formula": "Rb2Tm2NpS6", "space_group": "C2/m", "property": "orbital make-up of the electronic states", "method": {"name": "r²SCAN+rVV10, with Löwdin's projections of the states", "program": "Our DFT code (and our DFT code for the ground state's spin–orbit coupling)", "known_error": "In our tests on 61 crystals, our DFT code and VASP agreed within 0.05 eV on a centre and 1 point on a share nine times in ten, but another choice of orbitals often changes a share by 10 to 60% of itself, and typically moves a centre by 0.1 eV, or by 0.3 for an early metal's d and 0.7 for a metal's p."}, "notes": ["Our DFT code projects the states on free atoms' orbitals, made orthogonal by Löwdin's method, and our own script averages over energy, so counts and shares are approximate.", "A shell's centre is the mean energy of the middle 80% of its filled states, over all its element's atoms, and its marks are the means around their 10% and 90% points. Its count includes its share of the bonds, so a formally empty shell has one too.", "Energies are from the valence-band top, and states are counted down to −12 eV, or −17 for Rb 4p, Tm 5d, Np 6d and S 3p. A shell may have gaps between its marks, so its centre is a mean and needn't be a level. Weight in a distant band can pull a mark far out, and the centre too.", "In reality the 5f states of Np are much changed by spin–orbit coupling and by correlation, which are left out, so their figures are only a rough guide.", "The shares of the highest filled and the lowest empty state are means over any states that are degenerate with them. Those within 0.3 eV can differ, since a flatter band nearby can outweigh that state.", "The rest of the states lies in shells that aren't named, such as most elements' outer s, or in no orbital, as between the atoms. Most metals' empty p shells aren't projected on, so their neighbours' counts and shares take in part of that weight.", "The d shells of Tm and Np are wide enough to take in part of the neighbours' states, so their weight in the filled states can be too high.", "These states are calculated without spin–orbit coupling, which would split Rb 4p.", "The remaining notes are on the crystal's structure and ground state.", "Tm is calculated as trivalent, with its 4f electrons held in the core, so their moment and levels are left out. Its PAW file is pslibrary's, regenerated with an added f projector that was set by agreement with VASP.", "Tm's empty 4f level may really lie below the conduction band, and narrow the gap.", "A partly filled 5f shell has several states in r²SCAN, and a calculation can end in one that is up to 0.1 eV per atom above the lowest, with another gap and another ranking of the magnetic orders.", "The ground state's moments on neptunium are the spins alone, without the orbital moments that spin–orbit coupling brings. The real moments on neptunium, and their order, may be quite different, or they may vanish.", "r²SCAN puts the filled 5f levels of neptunium too high and the empty ones too low, so the real gap may be much wider than r²SCAN's.", "With spin–orbit coupling a gap in r²SCAN+rVV10 is usually too narrow, so it needn't be nearer the real one than the gap without.", "r²SCAN+rVV10 can choose the wrong magnetic order, or give one to a crystal that really has none."], "values": {"filled_shells": {"Rb 4p": {"electrons_per_atom": 6.0, "centre_eV": -10.41, "lower_mark_eV": -10.9, "upper_mark_eV": -10.2}, "Tm 5d": {"electrons_per_atom": 1.8, "centre_eV": null, "lower_mark_eV": null, "upper_mark_eV": -1.4}, "Np 6d": {"electrons_per_atom": 2.3, "centre_eV": null, "lower_mark_eV": null, "upper_mark_eV": -1.7}, "Np 5f": {"electrons_per_atom": 3.9, "centre_eV": -0.52, "lower_mark_eV": -1.8, "upper_mark_eV": -0.1}, "S 3p": {"electrons_per_atom": 4.8, "centre_eV": -1.88, "lower_mark_eV": -3.1, "upper_mark_eV": -0.9}}, "shares_within_0.3_eV_of_the_valence_band_top_percent": {"Np 5f": 78, "S 3p": 19, "Tm 5d": 2, "the rest": 1}, "shares_within_0.3_eV_of_the_conduction_band_bottom_percent": {"Np 5f": 79, "S 3p": 11, "Tm 5d": 7, "the rest": 3}, "shares_of_the_highest_filled_state_percent": {"Np 5f": 75, "S 3p": 22, "Tm 5d": 1, "the rest": 1}, "shares_of_the_lowest_empty_state_percent": {"Np 5f": 80, "Tm 5d": 10, "S 3p": 7, "the rest": 3}}, "structure": {"cell": {"a": 6.842, "b": 11.863, "c": 8.086, "beta": 106.58}, "sites": [["Rb", "4g", 0, 0.1679, 0], ["Tm", "4h", 0, 0.3336, 0.5], ["Np", "2c", 0, 0, 0.5], ["S", "4i", 0.2694, 0, 0.3125], ["S", "8j", 0.2291, 0.1669, 0.6874]], "relaxed_in": "r²SCAN+rVV10", "starting_structure": "a calculated one from the Alexandria database"}, "ground_state": {"method": "r²SCAN+rVV10", "program": "Our DFT code, and our DFT code for spin–orbit coupling", "energy_above_hull_meV_per_atom": 0, "magnetic_order_without_4f_moments": "antiferromagnetic"}, "notes_on_the_results": {"notes": ["Part of Tm 5d lies far down, among the s bands, which pull its lower mark down to −11.6 eV, and can pull its centre too, which comes out at −3.38 eV, so neither is given as a value.", "Part of Np 6d lies far down, among the s bands, which pull its lower mark down to −11.8 eV, and can pull its centre too, which comes out at −4.04 eV, so neither is given as a value.", "The highest energy at which Rb 4p holds most of the states is −10.06 eV, and the next band begins 6.30 eV above that.", "The remaining notes are on the crystal's structure and ground state.", "The earlier builds can't add it with PAW files that hold 4f electrons in the core. The runs started from the ground state's moments, but not from its filling of the f orbitals, and may have ended in another. The two runs' gaps are 1.45 eV with the coupling and 1.60 eV without it, and the gap that is given adds that change to the ground state's own. The run with the coupling was started afresh, and also from the state without it. The starts ended within 0.1 meV per atom of each other, and the first is given. The spins' common axis was held where it started, and another may be lower in energy."]}, "run_times": {"this_property": ["Our DFT code, r²SCAN+rVV10 single point with density of states (22 atoms, 36 k-points, 288-point k-mesh for the density of states, spin-polarised): 6.2 min on 16 vCPUs (Intel Xeon)."]}}